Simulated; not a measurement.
{"series": "The resistance of the Σ5 (310)[001] symmetric tilt boundary in cubic conductors", "what_changes": "the conductor, and with it any crystal structure and the boundary's lowest form, such as which element lies on its plane", "about": "These values are gathered from the members' own records, and the series may have further members that aren't given here. A pair of members is compared in the methods that have both. The methods disagree on it if two put it in opposite orders, each by more than any stated margin, and it's otherwise too close to tell if one is within that margin. Signs are counted likewise. A percentage is null where the mean size is within the margin. Agreement between methods doesn't show that they're right.", "quantities": [{"quantity": "the specific resistance at 300 K, in fΩ m²", "methods_and_checks": [{"for": ["Cu (fcc)", "Ag (fcc)", "Al (fcc)", "Mo (bcc)", "Nb (bcc)", "Rh (fcc)"], "about": "Landauer transmission from plane-wave DFT, in r²SCAN, PBEsol and LAK (the meta-GGA of Lebeda, Aschebrock and Kümmel), across one flat, ordered boundary that r²SCAN relaxed from potentials' proposals. The resistance leaves out the perfect crystals' ballistic one. This method missed its lab check. As a share of what measured polycrystals show for each boundary crossed, which is itself uncertain by up to twofold, the median resistance of clean coincidence boundaries was about 90% in Al, 20% in Cu and 20% in Ni. Against less certain measurements it was about 50% in Au and 80% in Mo. Aluminium's coherent twin resisted 9 times as much as in its one measurement, in each of two programs. Earlier studies by this method missed too, as real boundaries in bulk metals resisted more than the calculated ones."}, {"for": ["Al3Sc (L12)", "CoSi2 (fluorite)", "HfN (rock salt)", "NiAl (CsCl type)", "NiSi2 (fluorite)", "RhAl (CsCl type)", "RuAl (CsCl type)", "TiC (rock salt)", "TiN (rock salt)", "ZrN (rock salt)"], "about": "Landauer transmission from plane-wave DFT, in r²SCAN, PBEsol and LAK (the meta-GGA of Lebeda, Aschebrock and Kümmel), across one flat, ordered boundary that r²SCAN relaxed from potentials' proposals. The resistance leaves out the perfect crystals' ballistic one. We found no usable measurement of the resistance of a boundary or fault in such a compound. On elemental metals' clean boundaries this method missed its lab check, as in earlier studies, since real polycrystals resisted up to several times as much."}, {"for": ["Au (fcc)", "Ir (fcc)", "Ta (bcc)", "W (bcc)"], "about": "Landauer transmission from plane-wave DFT, in r²SCAN, PBEsol, LAK (the meta-GGA of Lebeda, Aschebrock and Kümmel) and PBEsol+SOC (with spin–orbit coupling), across one flat, ordered boundary that r²SCAN relaxed from potentials' proposals. The resistance leaves out the perfect crystals' ballistic one. This method missed its lab check. As a share of what measured polycrystals show for each boundary crossed, which is itself uncertain by up to twofold, the median resistance of clean coincidence boundaries was about 90% in Al, 20% in Cu and 20% in Ni. Against less certain measurements it was about 50% in Au and 80% in Mo. Aluminium's coherent twin resisted 9 times as much as in its one measurement, in each of two programs. Earlier studies by this method missed too, as real boundaries in bulk metals resisted more than the calculated ones."}, {"for": ["Co (fcc)", "Ni (fcc)"], "about": "The resistance leaves out the perfect crystals' ballistic one. In a magnet each spin's resistance is found alone, and the two are combined in parallel. This method missed its lab check. As a share of what measured polycrystals show for each boundary crossed, which is itself uncertain by up to twofold, the median resistance of clean coincidence boundaries was about 90% in Al, 20% in Cu and 20% in Ni. Against less certain measurements it was about 50% in Au and 80% in Mo. Aluminium's coherent twin resisted 9 times as much as in its one measurement, in each of two programs. Earlier studies by this method missed too, as real boundaries in bulk metals resisted more than the calculated ones."}, {"for": ["CoAl (CsCl type)"], "about": "The resistance leaves out the perfect crystals' ballistic one. We found no usable measurement of the resistance of a boundary or fault in such a compound. On elemental metals' clean boundaries this method missed its lab check, as in earlier studies, since real polycrystals resisted up to several times as much."}, {"for": ["IrAl (CsCl type)", "TaC (rock salt)"], "about": "Landauer transmission from plane-wave DFT, in r²SCAN, PBEsol, LAK (the meta-GGA of Lebeda, Aschebrock and Kümmel) and PBEsol+SOC (with spin–orbit coupling), across one flat, ordered boundary that r²SCAN relaxed from potentials' proposals. The resistance leaves out the perfect crystals' ballistic one. We found no usable measurement of the resistance of a boundary or fault in such a compound. On elemental metals' clean boundaries this method missed its lab check, as in earlier studies, since real polycrystals resisted up to several times as much."}, {"for": ["Pd (fcc)", "V (bcc)"], "about": "The resistance leaves out the perfect crystals' ballistic one. This method missed its lab check. As a share of what measured polycrystals show for each boundary crossed, which is itself uncertain by up to twofold, the median resistance of clean coincidence boundaries was about 90% in Al, 20% in Cu and 20% in Ni. Against less certain measurements it was about 50% in Au and 80% in Mo. Aluminium's coherent twin resisted 9 times as much as in its one measurement, in each of two programs. Earlier studies by this method missed too, as real boundaries in bulk metals resisted more than the calculated ones."}, {"for": ["Pt (fcc)"], "about": "The resistance leaves out the perfect crystals' ballistic one. This method missed its lab check. As a share of what measured polycrystals show for each boundary crossed, which is itself uncertain by up to twofold, the median resistance of clean coincidence boundaries was about 90% in Al, 20% in Cu and 20% in Ni. Against less certain measurements it was about 50% in Au and 80% in Mo. Aluminium's coherent twin resisted 9 times as much as in its one measurement, in each of two programs. Earlier studies by this method missed too, as real boundaries in bulk metals resisted more than the calculated ones."}], "members": [{"member": "Cu (fcc)", "r²SCAN": 0.153, "PBEsol": 0.152, "LAK": 0.157}, {"member": "Ag (fcc)", "r²SCAN": 0.148, "PBEsol": 0.159, "LAK": 0.142}, {"member": "Al (fcc)", "r²SCAN": 0.349, "PBEsol": 0.321, "LAK": 0.353}, {"member": "Al3Sc (L12)", "r²SCAN": 1.79, "PBEsol": 1.76, "LAK": 1.81}, {"member": "Au (fcc)", "r²SCAN": 0.211, "PBEsol": 0.233, "LAK": 0.19, "PBEsol+SOC": 0.265}, {"member": "Co (fcc)"}, {"member": "CoAl (CsCl type)"}, {"member": "CoSi2 (fluorite)", "note": "Few or none of the search's random starts led straight to this form, so a lower one may well exist.", "r²SCAN": 2.36, "PBEsol": 2.23, "LAK": 2.48}, {"member": "HfN (rock salt)", "note": "Few or none of the search's random starts led straight to this form, so a lower one may well exist. In the transmission's longer slab r²SCAN leaves a force of 0.36 eV/Å on a relaxed atom.", "r²SCAN": 1.92, "PBEsol": 1.81, "LAK": 1.96}, {"member": "Ir (fcc)", "note": "In the transmission's longer slab r²SCAN leaves a force of 0.10 eV/Å on a relaxed atom.", "r²SCAN": 0.792, "PBEsol": 0.787, "LAK": 0.822, "PBEsol+SOC": 0.828}, {"member": "IrAl (CsCl type)", "note": "In the transmission's longer slab r²SCAN leaves a force of 0.18 eV/Å on a relaxed atom.", "r²SCAN": 5.28, "PBEsol": 4.9, "LAK": 6.54, "PBEsol+SOC": 5.13}, {"member": "Mo (bcc)", "r²SCAN": 0.666, "PBEsol": 0.636, "LAK": 0.703}, {"member": "Nb (bcc)", "r²SCAN": 0.532, "PBEsol": 0.512, "LAK": 0.557}, {"member": "Ni (fcc)"}, {"member": "NiAl (CsCl type)", "r²SCAN": 0.574, "PBEsol": 0.556, "LAK": 0.594}, {"member": "NiSi2 (fluorite)", "note": "In the transmission's longer slab r²SCAN leaves a force of 0.13 eV/Å on a relaxed atom.", "r²SCAN": 4.04, "PBEsol": 3.51, "LAK": 4.4}, {"member": "Pd (fcc)"}, {"member": "Pt (fcc)"}, {"member": "Rh (fcc)", "note": "In the transmission's longer slab r²SCAN leaves a force of 0.13 eV/Å on a relaxed atom.", "r²SCAN": 0.526, "PBEsol": 0.545, "LAK": 0.504}, {"member": "RhAl (CsCl type)", "r²SCAN": 2.05, "PBEsol": 1.97, "LAK": 2.26}, {"member": "RuAl (CsCl type)", "note": "In the transmission's longer slab r²SCAN leaves a force of 0.11 eV/Å on a relaxed atom.", "r²SCAN": 2.38, "PBEsol": 2.23, "LAK": 2.56}, {"member": "Ta (bcc)", "r²SCAN": 1.32, "PBEsol": 1.22, "LAK": 1.43, "PBEsol+SOC": 1.23}, {"member": "TaC (rock salt)", "note": "In the transmission's longer slab r²SCAN leaves a force of 0.34 eV/Å on a relaxed atom.", "r²SCAN": 3.62, "PBEsol": 3.41, "LAK": 3.67, "PBEsol+SOC": 3.58}, {"member": "TiC (rock salt)", "note": "In the transmission's longer slab r²SCAN leaves a force of 0.11 eV/Å on a relaxed atom.", "r²SCAN": 25.5, "PBEsol": 23.5, "LAK": 25.2}, {"member": "TiN (rock salt)", "note": "In the transmission's longer slab r²SCAN leaves a force of 0.21 eV/Å on a relaxed atom.", "r²SCAN": 1.61, "PBEsol": 1.49, "LAK": 1.64}, {"member": "V (bcc)"}, {"member": "W (bcc)", "note": "In r²SCAN and PBEsol+SOC: the program didn't reach its target for the k-points.", "r²SCAN": 1.13, "PBEsol": 1.02, "LAK": 1.29, "PBEsol+SOC": 1.23}, {"member": "ZrN (rock salt)", "note": "In the transmission's longer slab r²SCAN leaves a force of 0.27 eV/Å on a relaxed atom.", "r²SCAN": 1.31, "PBEsol": 1.28, "LAK": 1.32}]}]}